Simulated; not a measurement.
{"series": "Fe adatoms on faces of Ru", "what_changes": "the face", "about": "These values are gathered from the members' own records, and the series may have further members that aren't given here. A pair of members is compared in the methods that have both. The methods disagree on it if two put it in opposite orders, each by more than any stated margin, and it's otherwise too close to tell if one is within that margin. Signs are counted likewise. A percentage is null where the mean size is within the margin. Agreement between methods doesn't show that they're right.", "quantities": [{"quantity": "barrier for hopping, in the easiest direction, in eV", "methods_and_checks": ["Plane-wave PAW in the DFT code. Sites and paths were searched on a learned potential that was corrected to each member's first method, and were converged in every semilocal one, while any hybrid's values are single points. A barrier for hopping is the highest saddle on the lowest route that was found from the adatom's lowest site to a copy of it, less that site's energy. On flat faces, mostly of metals, r²SCAN+rVV10's barriers have a median error of 26% against 87 measurements, which misses our mark of 20%."], "members": [{"member": "Ru(0001)", "r²SCAN+rVV10": 0.248, "PBEsol": 0.305, "RPBE": 0.25}, {"member": "Ru(10-10)", "note": "Its own record lists a doubt.", "PBEsol": 0.287, "RPBE": 0.259}], "agreement": {"margin": 0.02, "all methods": {"on_each_member's_sign": {"agree": 2, "disagree": 0}, "on_each_pair's_order": {"agree": 0, "disagree": 0, "too_close_to_tell": 1}}, "RPBE against PBEsol": {"on_each_member's_sign": {"agree": 2, "disagree": 0}, "on_each_pair's_order": {"agree": 0, "disagree": 0, "too_close_to_tell": 1}, "mean_difference": -0.0415, "mean_absolute_difference_as_percent_of_the_mean_size": 14.0, "mean_absolute_difference_in_changes_between_members_as_percent_of_their_mean_size": null}}}, {"quantity": "adsorption energy, in eV", "methods_and_checks": ["Plane-wave PAW in the DFT code. Sites and paths were searched on a learned potential that was corrected to each member's first method, and were converged in every semilocal one, while any hybrid's values are single points. An adsorption energy is from the clean slab and the free atom, and is negative where the atom binds. Against 26 measured adsorption energies of metal atoms, nearly all on metals, r²SCAN+rVV10's median error is 26% (0.53 eV; always guessing the measured median gives 15%), and it binds too strongly in 21. That misses our mark of 10%."], "members": [{"member": "Ru(0001)", "r²SCAN+rVV10": -4.373, "PBEsol": -4.885, "RPBE": -3.743}, {"member": "Ru(10-10)", "note": "Its own record lists a doubt.", "PBEsol": -5.259, "r²SCAN+rVV10": -4.773, "RPBE": -4.076}], "agreement": {"margin": 0.02, "all methods": {"on_each_member's_sign": {"agree": 2, "disagree": 0}, "on_each_pair's_order": {"agree": 1, "disagree": 0}}, "PBEsol against r²SCAN+rVV10": {"on_each_member's_sign": {"agree": 2, "disagree": 0}, "on_each_pair's_order": {"agree": 1, "disagree": 0}, "mean_difference": -0.499, "mean_absolute_difference_as_percent_of_the_mean_size": 10.9, "mean_absolute_difference_in_changes_between_members_as_percent_of_their_mean_size": 6.5}, "RPBE against r²SCAN+rVV10": {"on_each_member's_sign": {"agree": 2, "disagree": 0}, "on_each_pair's_order": {"agree": 1, "disagree": 0}, "mean_difference": 0.664, "mean_absolute_difference_as_percent_of_the_mean_size": 14.5, "mean_absolute_difference_in_changes_between_members_as_percent_of_their_mean_size": 16.7}}}]}